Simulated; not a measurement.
{"formula": "Yb2Te5O13", "space_group": "P-1", "property": "orbital make-up of the electronic states", "method": {"name": "r²SCAN+rVV10, with Löwdin's projections of the states", "program": "our DFT code", "known_error": "In our tests on 61 crystals, our DFT code and VASP agreed within 0.05 eV on a centre and 1 point on a share nine times in ten, but another choice of orbitals often changes a share by 10 to 60% of itself, and typically moves a centre by 0.1 eV, or by 0.3 for an early metal's d and 0.7 for a metal's p."}, "notes": ["Our DFT code projects the states on free atoms' orbitals, made orthogonal by Löwdin's method, and our own script averages over energy, so counts and shares are approximate.", "A shell's centre is the mean energy of the middle 80% of its filled states, over all its element's atoms, and its marks are the means around their 10% and 90% points. Its count includes its share of the bonds, so a formally empty shell has one too.", "What a shell has below the lowest energy that is counted, as in the 2s bands of N, O and F, is left out, so its count can be short.", "Energies are from the valence-band top, and states are counted down to −12 eV, or −17 for Te 5s. A shell may have gaps between its marks, so its centre is a mean and needn't be a level. Weight in a distant band can pull a mark far out, and the centre too.", "The shares of the highest filled and the lowest empty state are means over any states that are degenerate with them. Those within 0.3 eV can differ, since a flatter band nearby can outweigh that state.", "The rest of the states lies in shells that aren't named, such as most elements' outer s, or in no orbital, as between the atoms. Most metals' empty p shells aren't projected on, so their neighbours' counts and shares take in part of that weight.", "The d shell of Yb is wide enough to take in part of the neighbours' states, so its weight in the filled states can be too high.", "These states are calculated without spin–orbit coupling, which would split Te 5p and Yb 4f.", "The remaining notes are on the crystal's structure and ground state.", "r²SCAN binds trivalent Yb too weakly, by about 0.6 eV for each Yb atom beyond its usual error, and divalent YbCl₂ by 0.4, in our tests against measurement. It also puts Yb's filled 4f levels too high, which narrows the gap of a compound of divalent Yb or closes it.", "Beside the open 4f shell of trivalent Ce, Eu or Yb, the gap in r²SCAN+rVV10 usually opens at the 4f levels, and was 4 to 8 times too narrow in our tests on five oxides.", "r²SCAN+rVV10 can choose the wrong magnetic order, or give one to a crystal that really has none."], "caution": "The crystal's structure or ground state is in some doubt; see the notes after the results.", "values": {"filled_shells": {"Yb 5d": {"electrons_per_atom": 1.2, "centre_eV": -3.53, "lower_mark_eV": -6.6, "upper_mark_eV": -1.4}, "Yb 4f": {"electrons_per_atom": 13.0, "centre_eV": -1.48, "lower_mark_eV": -2.6, "upper_mark_eV": -0.4}, "Te 5s": {"electrons_per_atom": 1.4, "centre_eV": -8.14, "lower_mark_eV": -10.8, "upper_mark_eV": -0.9}, "Te 5p": {"electrons_per_atom": 1.9, "centre_eV": -4.33, "lower_mark_eV": -6.4, "upper_mark_eV": -1.1}, "O 2p": {"electrons_per_atom": 5.0, "centre_eV": -2.78, "lower_mark_eV": -6.1, "upper_mark_eV": -0.9}}, "shares_within_0.3_eV_of_the_valence_band_top_percent": {"Yb 4f": 45, "O 2p": 37, "Te 5p": 8, "Te 5s": 7, "Yb 5d": 1, "the rest": 2}, "shares_within_0.3_eV_of_the_conduction_band_bottom_percent": {"Yb 4f": 92, "O 2p": 5, "Te 5p": 1, "the rest": 1}, "shares_of_the_highest_filled_state_percent": {"O 2p": 56, "Yb 4f": 18, "Te 5s": 11, "Te 5p": 11, "Yb 5d": 1, "the rest": 3}, "shares_of_the_lowest_empty_state_percent": {"Yb 4f": 93, "O 2p": 5, "Te 5p": 1, "the rest": 1}}, "structure": {"cell": {"a": 6.854, "b": 8.581, "c": 10.42, "alpha": 88.43, "beta": 86.63, "gamma": 74.73}, "sites": [["Yb", "2i", 0.0005, 0.2603, 0.2614], ["Yb", "2i", 0.4486, 0.4709, 0.3195], ["Te", "2i", 0.1271, 0.3494, 0.6047], ["Te", "2i", 0.1573, 0.804, 0.1348], ["Te", "2i", 0.2728, 0.396, 0.9811], ["Te", "2i", 0.2912, 0.8804, 0.4706], ["Te", "2i", 0.4362, 0.905, 0.8027], ["O", "2i", 0.0426, 0.3515, 0.0648], ["O", "2i", 0.0578, 0.8215, 0.5362], ["O", "2i", 0.0626, 0.2696, 0.7802], ["O", "2i", 0.0624, 0.0162, 0.1915], ["O", "2i", 0.1272, 0.4924, 0.3981], ["O", "2i", 0.2337, 0.4995, 0.6845], ["O", "2i", 0.3137, 0.7351, 0.7905], ["O", "2i", 0.3275, 0.2241, 0.2782], ["O", "2i", 0.3367, 0.7391, 0.2678], ["O", "2i", 0.3369, 0.5132, 0.1154], ["O", "2i", 0.3448, 0.9847, 0.6228], ["O", "2i", 0.4588, 0.1921, 0.0171], ["O", "2i", 0.4676, 0.6724, 0.4981]], "relaxed_in": "r²SCAN+rVV10", "starting_structure": "a measured one from the Crystallography Open Database"}, "ground_state": {"method": "r²SCAN+rVV10", "program": "our DFT code", "energy_above_hull_meV_per_atom": 1, "magnetic_order": "antiferromagnetic", "kind_of_order_is_decided_in_this_method": false}, "notes_on_the_results": {"notes": ["The remaining notes are on the crystal's structure and ground state.", "One compound that might be among its lowest competing phases, Yb₃Te₄O₁₁ (structure by analogy, space group P-1, with 36 atoms in its primitive cell), went uncalculated, so the energy above the hull may be too low.", "The magnetic order is undecided, since the lowest states are too close to rank with confidence.", "The ground state's band edges weren't searched for again with spin–orbit coupling, so its gap with that may be too wide."]}, "run_times": {"this_property": ["Our DFT code, r²SCAN+rVV10 single point with density of states (40 atoms, 60 k-points, 378-point k-mesh for the density of states, spin-polarised): 25 min on 32 vCPUs (Intel Xeon)."]}}